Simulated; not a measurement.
{"formula": "C17H14ClN3O4", "space_group": "C2/c", "property": "relaxed structure and formation energy", "method": {"name": "r²SCAN+rVV10", "program": "dft", "known_error": "On molecular and organic crystals with hydrogen in our tests, none with a Hubbard U, it put 14 formation energies 0.1 eV per atom below their measured enthalpies, and made volumes 5% too small, on average. Its competing phases and elements may have used any of our builds. Put on one zero, their energies agreed within 0.13 meV per atom in nine of ten, but about one magnetic run in fifty ended in another state."}, "notes": ["The hull is built from a list of measured and predicted phases of these elements, in the same method. Most of those were relaxed by a learned potential and then loosely by DFT, which in a few left the potential's cell as it was.", "The formation energy leaves out zero-point energy, which matters with so much hydrogen, and in our tests those of compounds rich in N–H bonds lay 0.06 to 0.19 eV per atom below their measured enthalpies.", "The cohesive energy is relative to free atoms, and not to free molecules.", "An organic compound can lie far above the hull and still keep, since its bonds change only over high barriers.", "The groups are judged by their atoms' distances, and leave out bonds to metals.", "A label such as C1 counts that element's sites, in the structure's order.", "The formation energy is relative to graphite, H₂ molecules, O₂ molecules, N₂ molecules and Cl₂ molecules.", "Our list of phases has no other structure of this formula, so none was compared.", "In a crystal of molecules, the gap in r²SCAN+rVV10 was typically 35 to 45% narrower than by G₀W₀ in our tests."], "structure": {"cell": {"a": 10.269, "b": 22.914, "c": 6.469, "beta": 99.25}, "sites": [["C", "4e", 0, 0.2439, 0.25], ["C", "8f", 0.0669, 0.1486, 0.7702], ["C", "8f", 0.0712, 0.0407, 0.7722], ["C", "8f", 0.1157, 0.1532, 0.2774], ["C", "8f", 0.1184, 0.2133, 0.2781], ["C", "8f", 0.1385, 0.095, 0.7923], ["C", "8f", 0.1589, 0.4585, 0.1393], ["C", "8f", 0.223, 0.4058, 0.1631], ["C", "8f", 0.2341, 0.49, 0.6638], ["H", "4e", 0, 0.0795, 0.25], ["H", "4e", 0, 0.2911, 0.25], ["H", "8f", 0.0524, 0.4605, 0.1009], ["H", "8f", 0.121, 0.1894, 0.7888], ["H", "8f", 0.2038, 0.1267, 0.2971], ["H", "8f", 0.2128, 0.2352, 0.2957], ["H", "8f", 0.1688, 0.3651, 0.1445], ["H", "8f", 0.1837, 0.4482, 0.6469], ["O", "8f", 0.0574, 0.3643, 0.6042], ["O", "8f", 0.1021, 0.2915, 0.8658], ["N", "4e", 0, 0.1249, 0.25], ["N", "8f", 0.1355, 0.011, 0.2932], ["Cl", "4e", 0, 0.6721, 0.25]], "relaxed_in": "r²SCAN+rVV10", "before_relaxation": {"source": "a measured one from the Crystallography Open Database", "space_group": "C2/c", "cell": {"a": 10.534, "b": 22.884, "c": 6.811, "beta": 95.4}, "sites": [["C", "4e", 0, 0.2436, 0.25], ["C", "8f", 0.0632, 0.1478, 0.7689], ["C", "8f", 0.0682, 0.0404, 0.7714], ["C", "8f", 0.1102, 0.1549, 0.2692], ["C", "8f", 0.1122, 0.2146, 0.2696], ["C", "8f", 0.1334, 0.0945, 0.7898], ["C", "8f", 0.1736, 0.4587, 0.146], ["C", "8f", 0.2347, 0.4069, 0.1675], ["C", "8f", 0.2444, 0.4894, 0.6679], ["H", "4e", 0, 0.094, 0.25], ["H", "4e", 0, 0.2842, 0.25], ["H", "8f", 0.0855, 0.46, 0.1172], ["H", "8f", 0.1065, 0.1832, 0.7818], ["H", "8f", 0.186, 0.1339, 0.2825], ["H", "8f", 0.1891, 0.2348, 0.283], ["H", "8f", 0.1887, 0.3722, 0.1538], ["H", "8f", 0.2012, 0.454, 0.6532], ["O", "8f", 0.0528, 0.3682, 0.6097], ["O", "8f", 0.097, 0.2993, 0.8473], ["N", "4e", 0, 0.1274, 0.25], ["N", "8f", 0.1303, 0.0117, 0.2917], ["Cl", "4e", 0, 0.6661, 0.25]]}}, "values": {"formation_energy_eV_per_atom": -0.044, "energy_above_hull_meV_per_atom": 438, "cohesive_energy_eV_per_atom": 4.94, "band_gap_eV": 3.06, "gap_is_direct": false, "least_direct_gap_eV": 3.07, "density_g_per_cm3": 1.59, "volume_Å3_per_atom": 9.63, "magnetic_order": "none", "covalent_groups_of_non_metals_per_formula_unit": {"C5H6N": 1, "C12H8N2": 1, "ClO4": 1}, "dimensions_of_bonding": 0, "is_polar": false, "nearest_neighbours_Å": {"H–N": 1.04, "C–H": 1.08, "C–N": 1.32, "C–C": 1.36, "O–Cl": 1.45}, "neighbours": {"C1, C2, C5, C7 and C8": "1 H at 1.08 Å and 2 C at 1.36 to 1.43 Å (C–C–C 119 to 121°)", "C3": "1 N at 1.35 Å and 2 C at 1.42 and 1.44 Å", "C4 and C9": "1 H at 1.08 to 1.09 Å, 1 N at 1.32 to 1.34 Å and 1 C at 1.38 to 1.40 Å (N–C–C 120 to 124°)", "C6": "3 C (1 at 1.41, 1 at 1.42 and 1 at 1.43 Å)", "H1": "1 N at 1.04 Å, facing 2 N at 2.09 Å (N–H···N 139°)", "H2, H3, H4, H5, H6, H7 and H8": "1 C at 1.08 to 1.09 Å", "O1 and O2": "1 Cl at 1.45 Å", "N1": "1 H at 1.04 Å and 2 C at 1.34 Å (C–N–C 122°)", "N2": "2 C at 1.32 and 1.35 Å (118° apart)", "Cl": "4 O at 1.45 Å"}, "lowest_mixture_of_other_formulas": [{"formula": "(NH4)2CO3·H2O", "space_group": "Pnma", "share_of_atoms": 0.436, "formation_energy_eV_per_atom": -0.855, "structure_is_from": "OQMD"}, {"formula": "C", "share_of_atoms": 0.41}, {"formula": "NH4Cl", "space_group": "P-43m", "share_of_atoms": 0.154, "formation_energy_eV_per_atom": -0.706, "structure_is_from": "the Materials Project"}], "energy_above_that_mixture_meV_per_atom": 438}, "measured": ["Measured at 294 K: a = 10.534 Å, b = 22.884 Å, c = 6.811 Å and β = 95.40° (Acta Crystallographica E, 2007; COD 2212366). The relaxed volume is 8.1% smaller. In the measured cell, the relaxed fractional coordinates put every atom but H within 0.23 Å of its measured place, and every H within 0.36 Å. A measured place of H is often rough, above all where it was found with X-rays, which hardly see H and put it too near the atom that it is bonded to. One Cl atom's 4 nearest O in the measured crystal lie at a mean of 1.40 Å, and in the relaxed one the same atoms lie at a mean of 1.45 Å. Either the calculation or the measurement may be at fault, since published coordinates are often much less sure than the cell."], "notes_on_the_results": {"notes": ["DFT reaches this structure both by itself and after a learned potential has taken the relaxation's first steps. No distortion of lower symmetry was looked for, except any that an order of spins or orbitals brings, so the crystal may be unstable against one.", "Its volume ends 8% smaller than in the measured structure from which it began. The calculation leaves out thermal and zero-point expansion.", "The strongest bonds, judged by their lengths, form separate C₁₂H₈N₂, C₅H₆N and ClO₄ groups, and the shortest contact between those is H–H at 2.07 Å. Between atoms other than H it is N–N at 2.95 Å.", "No moments survive from a start with parallel spins.", "The band gap is indirect, from Γ to the zone-boundary point k = (0.5, 0.5, 0). The least direct gap lies at the zone-boundary point k = (0.5, 0.5, 0). Here k is in the reciprocal axes of the conventional cell."]}, "run_times": {"relaxation_and_ground_state": ["The learned potential PET-MAD, first guess at the structure, which DFT may not use (78 atoms): 38 s on 4 vCPUs (Intel Xeon).", "r²SCAN+rVV10 single point, 2 runs (78 atoms, 12 k-points, spin-polarised): 21 to 35 s each on 16 vCPUs (Intel Xeon).", "r²SCAN+rVV10 relaxation, 5 runs (78 atoms): from 23 s (9 k-points, 9 steps) to 46 s (12 k-points, 13 steps) on 16 vCPUs, summing to 2.6 min.", "r²SCAN+rVV10 single point with band energies, 3 runs (78 atoms, 15 k-points): from 20 s (bands at 34 k-points) to 87 s (bands at 63 k-points) on 16 vCPUs, summing to 2.2 min.", "Together these used 94 vCPU-minutes."]}}